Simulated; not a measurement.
{"formula": "FrCo(SO4)2", "space_group": "P-1", "property": "magnetic ground state among collinear orders", "method": {"name": "r²SCAN+U (U = 2.3 eV on Co)", "program": "dft", "known_error": "On oxides and halides with a U in our tests, it told rightly whether a magnet has a net moment or is an antiferromagnet in 158 of 184, missed measured ordered moments by 0.3 μB on average, and gave an order to 10 of 11 that really have none."}, "notes": ["The moments are spins alone, and a site's is that within a sphere whose radius is about 0.4 of its atom's shortest bond.", "A label such as O2 counts that element's sites, in the structure's order.", "The values with spin–orbit coupling rest on a further run, with no atom moved and the spins started along c. All the others leave it out.", "Nearly all the compounds of Fr from which the hull is built are copies of like elements' compounds, so a missing competing phase is likelier than usual.", "In our tests on oxides, the gap in r²SCAN with a U missed measured ones by 0.5 eV on average, and was about as often too wide as too narrow.", "With a U, an order of the d orbitals can distort a crystal far more than it really does."], "caution": "Some of these results are doubtful; see the notes after them.", "values": {"magnetic_order": "antiferromagnetic", "kind_of_order_is_decided_in_this_method": false, "net_moment_μB_per_formula_unit": 0.0, "site_moments_μB": {"Co": [3.05, -3.05], "O2": [0.11, -0.11], "O1": [0.06, -0.06], "O4": [0.04, -0.04]}, "with_spin_orbit": {"sizes_of_spin_moments_μB": {"Co": 3.05}}, "without_it_on_the_same_k_points": {"sizes_of_spin_moments_μB": {"Co": 3.05}}, "list_of_orders": [{"order": "the ground state's order (spins opposed in all of the Co–Co pairs at 4.84 Å, all at 4.86 Å and none at 9.11 Å)", "energy_meV_per_magnetic_atom": -11.0}, {"order": "spins opposed in all of the Co–Co pairs at 4.84 Å, all at 4.86 Å and all at 9.11 Å", "energy_meV_per_magnetic_atom": -9.5}, {"order": "spins opposed in none of the Co–Co pairs at 4.84 Å, all at 4.86 Å and all at 9.11 Å", "energy_meV_per_magnetic_atom": -7.8}, {"order": "spins opposed in none of the Co–Co pairs at 4.84 Å, all at 4.86 Å and none at 9.11 Å", "energy_meV_per_magnetic_atom": -6.1}, {"order": "parallel spins", "energy_meV_per_magnetic_atom": 0}]}, "structure": {"cell": {"a": 4.838, "b": 4.863, "c": 9.103, "alpha": 89.06, "beta": 88.93, "gamma": 60.9}, "sites": [["Fr", "1a", 0, 0, 0], ["Co", "1b", 0, 0, 0.5], ["S", "2i", 0.3292, 0.3411, 0.3172], ["O", "2i", 0.0638, 0.6438, 0.3689], ["O", "2i", 0.2804, 0.076, 0.3746], ["O", "2i", 0.3313, 0.3339, 0.1574], ["O", "2i", 0.3661, 0.7029, 0.629]], "relaxed_in": "r²SCAN+U (U = 2.3 eV on Co)", "starting_structure": "a guess, made by putting other elements into another crystal's structure, with its cell estimated from like compounds, by learned potentials and a fit to DFT's volumes"}, "ground_state": {"method": "r²SCAN+U", "program": "dft", "energy_above_hull_meV_per_atom": 5}, "notes_on_the_results": {"notes": ["By their coarse meshes of k-points, the list's energies can be several meV off.", "The crystal's relaxation began in space group P-3 with 12 atoms in the primitive cell, and didn't keep that symmetry.", "Spins are opposed in all of the Co–Co pairs at 4.84 Å and in all at 4.86 Å. The spins form alternating (110) layers, 4.2 Å apart.", "This is the lowest state found from 12 collinear starts. The list's distances and energies, per Co, are from rougher runs with fewer k-points, on one structure close to the final one. With the two compared states relaxed and with the full k-points, this state lies 9.5 meV per Co below parallel spins. The list leaves out further states, from −1.9 up.", "The electrons with a U may settle in several states, and this is the lowest that a search found in this cell. The orbitals with a U have less symmetry than the starting structure, and the atoms were free to follow."]}}